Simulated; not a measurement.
{"formula": "Zr2Co2Ni", "space_group": "C2/c", "property": "electric field gradients and quadrupole couplings", "method": {"name": "r²SCAN", "program": "our DFT code", "known_error": "In our tests on 74 crystals, none a known magnet or with a U, 83 quadrupole couplings lay typically 10% from the measured ones, but small ones can be far off, and in four salts with nearly degenerate d orbitals Fe's Mössbauer splittings were mostly 1.6 to 3 times too large."}, "notes": ["The gradients are for atoms at rest. Vzz is the tensor's principal value of largest size. A coupling is the size of eQVzz/h, for the isotope's tabulated quadrupole moment Q (Stone, IAEA, INDC(NDS)-0833, 2021).", "The gradient at Ni is less sure than the known error says. In our repeats of gradients over 0.3 × 10²¹ V/m² that passed our other checks, our DFT code's and VASP's sizes differed by over a quarter at 17 of 48 sites of Ni and 12 of 44 of Ir, against 4% of all others.", "The gradients are those of the magnetic state, whose order, uneven filling of the orbitals or slight distortion can give a site a gradient or an asymmetry that the structure's symmetry forbids. Where it makes a site's atoms differ, the largest is given. An NQR line leaves out the hyperfine field of that order, which would split it.", "The remaining notes are on the crystal's structure and ground state.", "r²SCAN puts the magnetic metals Cr, Fe and Co too low in energy beside many of their compounds, so one that has been made can seem unstable, most of all where that element is among its competing phases.", "r²SCAN can give a metal moments that are too large, or that the real one lacks, and can choose the wrong order."], "caution": "Some of these results are doubtful; see the notes after them.", "values": {"sites": {"Zr": {"Vzz_1e21_V_per_m2": 3.51, "asymmetry": 0.57, "isotope": "91Zr", "quadrupole_coupling_size_MHz": 15.0, "highest_NQR_line_MHz": 4.25}, "Co": {"Vzz_1e21_V_per_m2": -1.78, "asymmetry": 0.48, "Vzz_axis": "at 35° to its shortest bond (to Co)", "isotope": "59Co", "quadrupole_coupling_size_MHz": 18.1, "highest_NQR_line_MHz": 3.78}, "Ni": {"Vzz_1e21_V_per_m2": -2.71, "asymmetry": 0.45, "isotope": "61Ni", "quadrupole_coupling_size_MHz": 10.6, "highest_NQR_line_MHz": 5.48}}}, "structure": {"cell": {"a": 8.676, "b": 4.907, "c": 7.318, "beta": 105.98}, "sites": [["Zr", "8f", 0.1475, 0.1424, 0.1508], ["Co", "8f", 0.1349, 0.3622, 0.5024], ["Ni", "4e", 0, 0.6806, 0.25]], "relaxed_in": "r²SCAN", "starting_structure": "a calculated one from the Alexandria database"}, "ground_state": {"method": "r²SCAN", "program": "our DFT code", "energy_above_hull_meV_per_atom": 143, "magnetic_order": "antiferromagnetic"}, "notes_on_the_results": {"notes": ["By Löwdin's projections, Co's d orbitals hold 7.90 electrons, and dxy + dx²−y² − (dxz + dyz)/2 − dz² is +0.12, with z along the axis of Vzz. These counts move charge from anions to cations, so they compare only between sites with like neighbours, and to about 0.03 electron. A positive imbalance makes Vzz more positive, but uneven p orbitals, which aren't counted, often outweigh it.", "At Zr and Ni, a coarser mesh of k-points may change the gradient by up to a quarter, or by 0.04 × 10²¹ V/m² where it is small."]}, "run_times": {"this_property": ["Our DFT code, r²SCAN single point with electric field gradients, 2 runs (20 atoms, spin-polarised): 87 s (280 k-points) and 3.0 min (640 k-points) on 16 vCPUs (Intel Xeon).", "Our DFT code, r²SCAN single point (20 atoms, 288 k-points, spin-polarised): 2.2 min on 16 vCPUs (Intel Xeon).", "Together these used 1.8 vCPU-hours."]}}